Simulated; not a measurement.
{"formula": "MgTi11O20", "space_group": "Cm", "property": "altermagnetism and spin splitting", "method": {"name": "r²SCAN+U (U = 1.4 eV on Ti)", "program": "dft", "known_error": "Its classing of a given order agreed with a second analysis for all 137 antiferromagnets in our tests, so it is as sure as the calculated order and structure."}, "notes": ["The remaining notes are on the crystal's structure and ground state.", "r²SCAN+U can choose the wrong magnetic order, or give one to a crystal that really has none.", "A U can give moments to a compound with one d electron that really has none, as it does the metal SrVO₃, and VO₂, whose ions really pair."], "values": {"is_altermagnet": false, "largest_spin_moment_within_a_sphere_μB": 0.66, "best_other_order_less_best_altermagnet_meV_per_magnetic_atom": -2.5}, "structure": {"cell": {"a": 7.582, "b": 19.996, "c": 5.304, "beta": 110.71}, "sites": [["Mg", "2a", -0.0064, 0, -0.0109], ["Ti", "2a", 0.4933, 0, 0.0038], ["Ti", "4b", 0.3029, 0.2499, 0.2266], ["Ti", "4b", 0.3251, 0.0942, 0.3398], ["Ti", "4b", 0.3325, 0.4069, 0.3457], ["Ti", "4b", 0.4681, 0.1563, 0.8864], ["Ti", "4b", 0.4669, 0.3443, 0.8829], ["O", "2a", 0.2902, 0, 0.1319], ["O", "2a", 0.7708, 0, 0.1489], ["O", "4b", 0.0137, 0.2503, 0.069], ["O", "4b", 0.0571, 0.4096, 0.2387], ["O", "4b", 0.0503, 0.0899, 0.2307], ["O", "4b", 0.2385, 0.3399, 0.9951], ["O", "4b", 0.251, 0.1605, 0.9911], ["O", "4b", 0.3733, 0.3185, 0.5096], ["O", "4b", 0.3808, 0.1845, 0.5324], ["O", "4b", 0.4189, 0.4328, 0.6901], ["O", "4b", 0.4301, 0.0656, 0.7288]], "relaxed_in": "r²SCAN+U (U = 1.4 eV on Ti)", "starting_structure": "a calculated one from the Materials Project"}, "ground_state": {"method": "r²SCAN+U", "program": "dft", "energy_above_hull_meV_per_atom": 0, "magnetic_order": "antiferromagnetic"}, "notes_on_the_results": {"notes": ["In the calculated order, spins are opposed in all of the Ti2–Ti6 pairs at 3.17 Å and in all of the Ti3–Ti6 pairs at 3.18 Å. An element's sites are numbered as they come in the structure. The real crystal's pattern can be another.", "It isn't an altermagnet, since a translation takes one spin's atoms to the other's, which makes the two spins' bands the same at every k-point. Of the orders that were searched, the best altermagnet lies 2.5 meV per magnetic atom higher. That compares the best order of each sort on the structure and k-points of the search's rougher runs, and so leaves out what each gains by relaxing.", "The remaining notes are on the crystal's structure and ground state.", "An estimate puts this formula's other structure higher. It rests on a stored DFT result in the DFT code's r²SCAN+U+rVV10, shifted by a fit to the scale of the DFT code's r²SCAN+U. Only the shift depends on a structure that a learned potential relaxed."]}}